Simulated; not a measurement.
{"formula": "In(TeO3)F", "space_group": "P2_1/c", "property": "quasiparticle band gap", "method": {"name": "G₀W₀ from r²SCAN, without phonons or spin–orbit coupling, but for the values that name the coupling", "program": "dft", "known_error": "In our tests on 25 oxides such as SnO₂, CaO and LaAlO₃, G₀W₀ from r²SCAN missed 12 measured band gaps by 0.4 eV on average, either way, and lay 0.3 above 13 edges of absorption."}, "notes": ["For the gap with spin–orbit coupling, each band edge is moved as the coupling moves it in r²SCAN.", "Excitons absorb light below this gap: by some tens of meV in a covalent semiconductor, by up to several tenths of an eV in an oxide, and by 1 to 4 eV where molecular ions or separate groups, such as NO₂⁻ or VO₄³⁻, hold them.", "The DFT code gives the quasiparticle levels, and our own scripts extrapolate them in plane waves and k-points and interpolate them onto a denser mesh of k-points.", "Coordinates of k are in the reciprocal axes of the conventional cell."], "structure": {"cell": {"a": 8.135, "b": 5.359, "c": 7.87, "beta": 88.37}, "sites": [["In", "4e", 0.1379, 0.2276, 0.3238], ["Te", "4e", 0.2974, 0.706, 0.1359], ["O", "4e", 0.0988, 0.5994, 0.668], ["O", "4e", 0.161, 0.0766, 0.5695], ["O", "4e", 0.2707, 0.5656, 0.3576], ["F", "4e", 0.3777, 0.051, 0.2781]], "relaxed_in": "r²SCAN+rVV10", "starting_structure": "a measured one from the Crystallography Open Database"}, "values": {"band_gap_eV": 5.61, "gap_type": "indirect", "valence_top_at": "Γ", "conduction_bottom_at": "near k = (0.5, 0.14, 0)", "least_direct_gap_eV": 5.72, "least_direct_gap_at": "zone-boundary point k = (0.5, 0, 0)", "numerical_error_eV": 0.07, "quasiparticle_weight_at_valence_top": 0.78, "quasiparticle_weight_at_conduction_bottom": 0.82, "gap_between_the_same_states_in_r²SCAN_eV": 4.01, "gap_between_the_same_states_with_bare_exchange_eV": 11.9, "band_gap_with_spin_orbit_eV": 5.58, "least_direct_gap_with_spin_orbit_eV": 5.68}, "ground_state": {"method": "r²SCAN+rVV10", "program": "dft", "energy_above_hull_meV_per_atom": 0, "band_gap_eV": 3.98, "band_gap_with_spin_orbit_eV": 3.95, "magnetic_order": "none"}, "notes_on_the_results": {"notes": ["G₀W₀ starts from r²SCAN without rVV10, whose gap on this structure is 4.01 eV.", "On 24 k-points, with the screening and the empty bands cut off at 100 eV, G₀W₀'s gap is an unconverged 5.36 eV. Extrapolating the mesh, from 9 and 24 points, changes that by 0.00 eV. Extrapolating the basis, by runs with harder PAW files and cutoffs of up to 260 eV on a coarser mesh, and by a remainder that is fitted to higher cutoffs in small cells, changes it by +0.25 eV. An edge lies between the mesh's points, where the correction is interpolated. The numerical error is about ±0.07 eV, mostly from the basis."]}, "run_times": {"this_property": ["G₀W₀@r²SCAN quasiparticle energies with their ground state, 2 runs (24 atoms): 16 s (9 k-points, 887 bands, 100 eV screening cutoff) and 93 s (2 k-points, 3,389 bands, 260 eV screening cutoff) on 16 vCPUs (AMD EPYC).", "G₀W₀@r²SCAN quasiparticle energies with their ground state (24 atoms, 24 k-points, 887 bands, 100 eV screening cutoff): 20 s on 60 vCPUs (Intel Xeon).", "G₀W₀@r²SCAN quasiparticle energies with their ground state, 3 runs (24 atoms, 2 k-points): from 23 s (887 bands, 100 eV screening cutoff) to 78 s (1,775 bands, 165 eV screening cutoff) on 4 vCPUs (AMD EPYC), summing to 2.4 min.", "r²SCAN+rVV10 single point with band energies (24 atoms, 24 k-points, bands at 10 k-points): 9 s on 16 vCPUs (AMD EPYC).", "r²SCAN+rVV10 single point with band energies (24 atoms, 24 k-points, bands at 3 k-points): 13 s on 4 vCPUs (AMD EPYC).", "r²SCAN single point (24 atoms, 24 k-points): 13 s on 4 vCPUs (AMD EPYC).", "r²SCAN single point (24 atoms, 120 k-points): 9 s on 16 vCPUs (AMD EPYC).", "r²SCAN single point with band energies, 2 runs (24 atoms, 24 k-points): 7 s (bands at 32 k-points) and 13 s (bands at 89 k-points) on 16 vCPUs (AMD EPYC).", "r²SCAN+SOC single point with band energies (24 atoms, 24 k-points, with a search for the band edges over many further k-points): 15 s on 16 vCPUs (AMD EPYC).", "r²SCAN single point with band energies (24 atoms, 24 k-points, bands at 3 k-points): 11 s on 4 vCPUs (AMD EPYC).", "Together these used 75 vCPU-minutes."]}}